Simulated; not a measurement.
{"formula": "Ti6Zn5Sn", "space_group": "Cmmm", "property": "magnetic ground state among collinear orders", "method": {"name": "r²SCAN", "program": "dft", "known_error": "On metals with no moment on V to Ni or in an f shell in our tests, it told rightly whether a magnet has a net moment or is an antiferromagnet in 4 of 7, gave moments to 7 of 18 that have no magnetic order, and made weak magnets' moments several times too large. Its competing phases and elements may have used any of our builds. Put on one zero, their energies agreed within 0.13 meV per atom in nine of ten, but about one magnetic run in fifty ended in another state."}, "notes": ["The moments are spins alone, and a site's is that within a sphere whose radius is about 0.4 of its atom's shortest bond.", "A label such as Ti1 counts that element's sites, in the structure's order.", "The values with spin–orbit coupling rest on a further run, with no atom moved and the spins started along c. All the others leave it out.", "r²SCAN can give a metal moments that are too large, or that the real one lacks, and can choose the wrong order."], "caution": "Some of these results are doubtful; see the notes after them.", "structure": {"cell": {"a": 3.985, "b": 11.994, "c": 8.05}, "sites": [["Ti", "4k", 0, 0, 0.2363], ["Ti", "8n", 0, 0.3313, 0.2402], ["Zn", "2b", 0.5, 0, 0], ["Zn", "4i", 0, 0.1671, 0], ["Zn", "4j", 0, 0.1739, 0.5], ["Sn", "2c", 0.5, 0, 0.5]], "relaxed_in": "r²SCAN", "starting_structure": "a calculated one from the Alexandria database"}, "values": {"magnetic_order": "antiferromagnetic", "kind_of_order_is_decided_in_this_method": true, "net_moment_μB_per_formula_unit": 0.0, "site_moments_μB": {"Ti1": [0.82, -0.82], "Ti2": [0.8, -0.8]}, "with_spin_orbit": {"sizes_of_spin_moments_μB": {"Ti": 0.81}}, "without_it_on_the_same_k_points": {"sizes_of_spin_moments_μB": {"Ti": 0.81}}, "list_of_orders": [{"order": "the ground state's order (spins opposed in none of the Ti2–Ti2 pairs at 2.79 Å, none of the Ti1–Ti2 pairs at 2.84 Å, none of the Ti1–Ti1 pairs at 3.80 Å and all of the Ti2–Ti2 pairs at 4.18 Å)", "energy_meV_per_magnetic_atom": -4.5}, {"order": "parallel spins", "energy_meV_per_magnetic_atom": 0}, {"order": "spins opposed in 1/4 of the Ti2–Ti2 pairs at 2.79 Å, 1/4 of the Ti1–Ti2 pairs at 2.84 Å, none of the Ti1–Ti1 pairs at 3.80 Å and none of the Ti2–Ti2 pairs at 4.18 Å", "energy_meV_per_magnetic_atom": 2.0}, {"order": "spins opposed in all of the Ti2–Ti2 pairs at 2.79 Å, none of the Ti1–Ti2 pairs at 2.84 Å, none of the Ti1–Ti1 pairs at 3.80 Å and none of the Ti2–Ti2 pairs at 4.18 Å", "energy_meV_per_magnetic_atom": 19.6}]}, "ground_state": {"method": "r²SCAN", "program": "dft", "energy_above_hull_meV_per_atom": 16}, "notes_on_the_results": {"notes": ["By their coarse meshes of k-points, the list's energies can be several meV off.", "Spins are parallel out to 4.05 Å, and opposed in all of the Ti2–Ti2 pairs at 4.18 Å and in all of the Ti1–Ti1 pairs at 4.25 Å. The spins form (001) layers 3.8 to 4.2 Å apart, two up and two down.", "This is the lowest state found from 35 collinear starts. The list's distances and energies, per Ti, are from rougher runs with fewer k-points, on the structure relaxed from parallel spins. With the full k-points, and relaxed only where that promised a gain, this state lies 5.6 meV per Ti below parallel spins. Relaxing this order promised next to no gain, so its structure is the one to which the parallel start relaxed. The list leaves out further states, from +4.6 up."]}}